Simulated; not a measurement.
{"step": "Mo(NH2)Cl4* → MoCl4* + NH2*", "face": "β-Mo₂N(001)", "about": "Part of a network of reactions for the thermal atomic layer deposition of Mo2N on itself. The slab was cut from the crystal at rev-vdW-DF2's lattice (a = 4.244, c = 7.987 Å), and is 10.3 Å thick, with its lowest 67% of atoms held and Mo and N outermost. In rev-vdW-DF2 it had the lowest surface energy of 12 endings with the film's own formula, of 8 low-index faces that aren't polar, each in its smallest cell. In rev-vdW-DF2's tests of this slab with Cl, CO and an adatom, a finer k-mesh than the energies' moved an energy of adsorption by up to 0.03 eV (1.3%), a wider cell (where the site was the same) by 0.01 eV (0.4%), and more held layers by 0.01 eV (0.6%), where the percentages are of those energies' mean size. In rev-vdW-DF2 3.5% of the bulk crystal's phonon modes are imaginary, down to 125i cm⁻¹, so it may distort, though this slab didn't. By that functional's static energies this ending would take up more N wherever the film is stable, so a lone fragment here binds to a face that would probably be partly covered. Vibrations are taken on a rigid slab, so by the reduced mass the stretch of a bond to one of its N, other than H's, can be a quarter or more too low. The film is taken to be this form of the crystal, though it may grow in another, or be amorphous.", "method": "Plane-wave PAW DFT in our DFT code. rev-vdW-DF2 made the structures and vibrations, from starts that learned potentials proposed, and r²SCAN+rVV10, optB88-vdW and RPBE are single points on those structures. optB88-vdW is close kin to rev-vdW-DF2, so their agreement shows little, and RPBE has no dispersion, so it binds large fragments too weakly. A star marks what is adsorbed. Each fragment is alone in its cell on a clean face, where a film that grows is crowded and rough. Energies are electronic, with no zero-point energy unless they say so. The slab is Mo72N36, with its lowest 72 atoms held, in a cell of 1.08 nm² by 27.5 Å, with a dipole correction. Its k-mesh is 2×2 shifted for structures and 3×3 shifted for energies, which are extrapolated from a Gaussian smearing of 0.2 eV. Each energy had a search for lower electronic states. rev-vdW-DF2's also tested for a magnet, and the other methods have spin only where it found one. Wavenumbers are with the slab held still, so by the reduced mass the stretch of a bond to one of its atoms is too low, by up to about half where that atom is much the lighter. Reactants and products are each at their lowest found, and apart, from runs that aren't among those timed here. For a metal complex that any cycle doses, a whole silane, H2, O2, O3 and N2O, that is only among the forms in which it lands from the gas. Atoms count as bonded within 1.22 times the sum of their covalent radii plus 0.1 Å, and hollows of different stacking aren't told apart.", "search": "The learned potential PET-MAD began 18 scans and 40 guesses with the bonds half made, and refined the lowest, which it also tried at 24 other places. Another learned potential climbed from 32 copies of the lowest tops. DFT tried 2 of the lowest paths, and a lower one may exist. Moves between sites and conformers are taken to be faster than the step. One calculator jumped between all these structures, which is the likely cause of any warning on its trajectory's energy.", "known_errors": ["Against 15 barriers of small molecules on Ru, Rh, Ir and NiAl, derived from measurements (three are those of functionals that match molecular beams, one of them RPBE), the mean absolute error was 0.41 eV (46% of the mean size) in rev-vdW-DF2, 0.50 (55%) in r²SCAN+rVV10, 0.35 (39%) in optB88-vdW and 0.16 (18%) in RPBE. On average rev-vdW-DF2 put the 7 from the gas 0.56 eV (77%) too low, the 5 splittings on the surface 0.29 eV (31%) too low and the 3 recombinations 0.28 eV (22%) too high. In rev-vdW-DF2, 29 differences between them of over 0.2 eV (0.87 on average) were 58% off, and 86% had the right sign. So rev-vdW-DF2 missed our pass mark (0.2 eV and 25%, with differences under 50% off and 85% right in sign). RPBE met it. Trends between faces are barely tested. No measured case had a halogen, a precursor or a large ligand, or was on Mo or a silicide.", "In all 26 whole reactions that were checked against tabulated enthalpies (of metal halides, carbonyls and RuO₄), all four methods put the way from the gaseous precursor to the film too far uphill, by a mean 1.6 to 1.9 eV a molecule (47% to 57% of the mean size). Their spread doesn't show this error, and how it's shared among the steps is unknown.", "A random 162 steps were searched again on PET-MAD alone, about three times as hard and from another seed. In rev-vdW-DF2 its top was over 0.1 eV lower (about 14% of a typical barrier) in 24, and that much higher in 11. Only 10 of the lower ones were converged saddles that lead to the products, and those were at most 0.5 eV lower.", "As a test of the program alone, VASP made r²SCAN+rVV10 single points on the same structures for 1099 steps of smaller fragments without spin. Its barriers differed from our DFT code's by a mean 0.004 eV (0.6% of their mean size), and by at most 0.03."], "outcome": "The top is a saddle that was converged on DFT's forces, with a negative curvature along its mode. DFT relaxations from its two sides gave the structures before and after it. Those could stop at 0.05 eV/Å, so either may be a shelf and no true minimum.", "top_above_the_reactants_eV": {"rev-vdW-DF2": 0.84, "r²SCAN+rVV10": 1.12, "optB88-vdW": 0.82, "RPBE": 0.96, "range": "0.30 eV, 32% of their mean size (0.30 eV without RPBE)"}, "reaction_energy_eV": {"rev-vdW-DF2": -0.19, "r²SCAN+rVV10": -0.33, "optB88-vdW": -0.35, "RPBE": -0.04, "range": "0.31 eV, 136% of their mean size (0.16 eV without RPBE)", "signs": "agree"}, "rates": {"about": "By transition-state theory, at kT/h over the highest in free energy of the top and the two sides, with no tunnelling, diffusion or count of equivalent paths. Where two fragments meet, a constant is per site, and is to be multiplied by both coverages. The adsorbate's atoms vibrate harmonically on a rigid slab, with imaginary modes and those under 50 cm⁻¹ raised to that, which understates the entropy of what is loosely bound.", "°C": [200, 300, 400], "forward": {"rev-vdW-DF2_zero_point_change_to_the_top_eV": -0.03, "rev-vdW-DF2_prefactor_over_the_top_at_300_°C_per_s": "6.6e+12", "log10_rate_constant_per_s": {"rev-vdW-DF2": [4.1, 5.7, 6.8], "r²SCAN+rVV10": [1.2, 3.3, 4.7], "optB88-vdW": [4.4, 5.9, 7.0], "RPBE": [2.9, 4.7, 5.9], "range": [3.2, 2.6, 2.3], "range_without_RPBE": [3.2, 2.6, 2.3]}}, "backward": {"rev-vdW-DF2_zero_point_change_to_the_top_eV": 0.0, "rev-vdW-DF2_prefactor_over_the_top_at_300_°C_per_s": "3.0e+12", "log10_rate_constant_per_s": {"rev-vdW-DF2": [1.5, 3.4, 4.7], "r²SCAN+rVV10": [-3.0, -0.3, 1.6], "optB88-vdW": [0.0, 2.2, 3.7], "RPBE": [1.9, 3.8, 5.1], "range": [4.9, 4.1, 3.5], "range_without_RPBE": [4.5, 3.7, 3.1]}}}, "in_rev-vdW-DF2": {"apart": {"Mo(NH2)Cl4*": "Mo to 4 Mo; Cl to 1 Mo (×3); N to 1 Mo", "MoCl4*": "Mo to 1 Mo; Cl to 1 Mo (×4)", "NH2*": "N to 2 Mo"}, "along_the_path": {"before": {"eV_against_the_top_on_the_structures_mesh": -0.84, "parting_Mo1–N6_Å": 2.1, "bonded": "Mo to 4 Mo; Cl to 1 Mo (×3); N to 1 Mo"}, "top": {"eV_against_the_top_on_the_structures_mesh": 0.0, "parting_Mo1–N6_Å": 2.53, "bonded": "Mo to 4 Mo; Cl to 1 Mo (×3); N to 2 Mo"}, "after": {"eV_against_the_top_on_the_structures_mesh": -0.51, "parting_Mo1–N6_Å": 3.4, "bonded": "Mo to 4 Mo; Cl to 1 Mo (×3); N to 2 Mo"}}, "at_the_top": {"bonds_to_the_slab_Å": {"Mo1–Mo(s)": [2.6, 2.89, 3.0, 3.25], "Cl2–Mo(s)": [2.45], "Cl3–Mo(s)": [2.43], "Cl5–Mo(s)": [2.43], "N6–Mo(s)": [2.13, 2.55]}, "own_bonds_Å": {"Mo1–Cl2": 2.47, "Mo1–Cl3": 2.45, "Mo1–Cl4": 2.38, "Mo1–Cl5": 2.46, "Mo1–N6": 2.53, "N6–H7": 1.03, "N6–H8": 1.02}, "bader_charge_e": -1.43, "bader_charges_e": {"Mo1": 1.15, "Cl2": -0.53, "Cl3": -0.54, "Cl4": -0.54, "Cl5": -0.54, "N6": -1.18, "H7": 0.38, "H8": 0.38}, "work_function_eV": {"clean": 4.15, "with_it": 5.22}, "d_band_centre_of_the_bonded_atoms_when_clean_eV": -0.31, "largest_move_of_a_slab_atom_Å": 0.37, "wavenumbers_cm-1": "201i 64 67 102 111 149 151 159 168 209 231 240 249 260 282 293 330 459 593 697 780 1493 3329 3436", "structure_Å": "Mo1 0.00 0.00 1.82; Cl2 1.82 1.61 2.24; Cl3 -1.56 1.86 2.13; Cl4 -0.48 -0.48 4.10; Cl5 1.82 -1.63 2.19; N6 -2.18 -1.27 1.59; H7 -2.62 -0.47 2.06; H8 -2.10 -2.03 2.27; Mo(s) 1.90 1.69 -0.21; Mo(s) -1.06 -1.19 -0.22; Mo(s) 1.83 -1.25 -0.21; Mo(s) -0.98 1.78 -0.23; Mo(s) -3.97 -1.33 -0.22"}}, "doubts": ["Some of these results are doubtful; see the notes after them."], "notes_on_the_results": {"doubts": ["Mo(NH2)Cl4* has a moment in r²SCAN+rVV10 that differs from rev-vdW-DF2's by over 2 μB, so that energy may include the slab's own magnetism.", "MoCl4* has a moment in r²SCAN+rVV10 that differs from rev-vdW-DF2's by over 2 μB, so that energy may include the slab's own magnetism."]}, "run_times": ["a search for a fragment's poses with the learned potential PET-MAD (116 atoms): 889 s on 16 vCPUs (AMD EPYC).", "a search for a step's saddles with the learned potential PET-MAD (116 atoms): 569 s on 16 vCPUs (AMD EPYC).", "rev-vdW-DF2 search for a saddle and its ends in our DFT code, with the learned potential PET-MAD choosing the steps (116 atoms): 2,634 s on 16 vCPUs (AMD EPYC).", "rev-vdW-DF2 relaxation of a slab in our DFT code (108 atoms): 56 s on 16 vCPUs (AMD EPYC).", "rev-vdW-DF2 single point on a slab in our DFT code, with a search for lower electronic states, 2 runs (108 atoms): 31 to 1,487 s each on 16 vCPUs (AMD EPYC, Intel Xeon).", "r²SCAN+rVV10 single point on a slab in our DFT code, with a search for lower electronic states, 2 runs (108 to 116 atoms): 227 to 355 s each on 16 vCPUs (AMD EPYC, Intel Xeon).", "optB88-vdW single point on a slab in our DFT code, with a search for lower electronic states, 2 runs (108 to 116 atoms): 72 to 95 s each on 16 vCPUs (AMD EPYC, Intel Xeon).", "RPBE single point on a slab in our DFT code, with a search for lower electronic states, 2 runs (108 to 116 atoms): 122 to 169 s each on 16 vCPUs (Intel Xeon).", "searches for saddles and their ends with a learned potential, and not DFT (116 atoms): 20 s on one shared H100.", "rev-vdW-DF2 single point on a slab in our DFT code, with a search for lower electronic states (116 atoms): 663 s on 32 vCPUs (Intel Xeon).", "rev-vdW-DF2 force constants of an adsorbate by finite differences in our DFT code, 2 runs (116 atoms): 925 to 2,474 s each on 16 vCPUs (AMD EPYC, Intel Xeon)."]}